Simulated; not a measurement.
{"formula": "ZrTa2Tc3", "space_group": "P4/mmm", "property": "optical response and colour of a metal", "method": {"name": "r²SCAN", "program": "dft", "known_error": "In our tests on 21 metals, its reflectance near 633 nm missed the measured one by 4 percentage points in the median, but by 19 to 28 in copper, TiN and AuAl₂, and in an earlier test by 38 in VN."}, "notes": ["The spectrum is that of independent particles, without local fields or spin–orbit coupling. The free electrons' damping isn't calculated, but taken as 0.1 eV. The transitions between bands are smeared by 0.1 eV, and their lifetimes, which would smooth peaks and dips, are left out.", "A reflectance is a flat surface's at normal incidence, and the colour is that of its mirror reflection in daylight. They and ε are means over polarisations. The film is free-standing and has that mean ε, and the sunlight is AM1.5G. The sphere is far smaller than the wavelength, and a value for a range is a mean over photon energy.", "The lowest plasmon is taken as the first energy at which ε₁ rises through zero with an ε₂ under 2, or under 5 if that zero is sharp. The strongest peak of energy loss can lie far higher. Over 8 eV ε₁ often grazes zero, so the plasmon can be many eV wide, and another zero could have counted. Its energy hasn't been tested against measurement."], "structure": {"cell": {"a": 3.197, "c": 9.657}, "sites": [["Zr", "1a", 0, 0, 0], ["Ta", "2g", 0, 0, 0.335], ["Tc", "1d", 0.5, 0.5, 0.5], ["Tc", "2h", 0.5, 0.5, 0.1766]], "relaxed_in": "r²SCAN", "starting_structure": "a calculated one from the Open Quantum Materials Database"}, "values": {"unscreened_plasma_energy_of_free_electrons_eV": 5.7, "least_unscreened_plasma_energy_over_polarisations_eV": 5.28, "polarisation_of_plasmon_and_onset": "across c", "lowest_plasmon_eV": 12.37, "interband_onset_eV": null, "reflectance_percent": {"450 nm": 58, "550 nm": 59, "633 nm": 54, "650 nm": 53}, "permittivity_at_633_nm": {"ε1": 24, "ε2": 26}, "interband_ε2": {"0.5 eV": 30, "0.75 eV": 13, "1 eV": 13, "1.25 eV": 11, "1.5 eV": 13, "2 eV": 27, "3 eV": 31, "5 eV": 17}, "colour_CIELAB": {"L*": 81, "a*": -4, "b*": 0, "C*": 4}, "sunlight_absorbed_by_an_opaque_piece_percent": 43, "daylight_through_a_10_nm_film_percent": 11, "width_of_hyperbolic_range_eV": 0.0, "absorption_of_a_small_sphere_in_water_um2_per_um3": {"400 to 700 nm": 6.6, "700 to 1350 nm": 5.4}, "mean_interband_ε2_from_800_to_2500_nm": 14}, "ground_state": {"method": "r²SCAN", "program": "dft", "energy_above_hull_meV_per_atom": 0, "magnetic_order": "none"}, "notes_on_the_results": {"notes": ["The free electrons' plasma energy is 5.70 eV (5.9 across c and 5.3 along c). The plasmon is given for light polarised across c, where the crystal conducts best. That polarisation's ε₁ first rises through zero at 1.16 eV, but with an ε₂ of 14 that is too damped to count as a plasmon. The lowest zero that is sharp, or has little loss, is the plasmon at 12.37 eV.", "Up to 8 eV, the mean ε₂ of the transitions between bands has a local peak of 40 at 2.4 eV. For light polarised across c, the ε₂ of the transitions between bands is already over 1 at 0.3 eV, the lowest energy that is looked at, so no onset is given. A clear window, in which it stays under 1 just above the plasmon, is looked for only where the plasmon lies under 5 eV.", "Between 0.5 and 5 eV, a small sphere of it in water absorbs with its most prominent peak at 1.15 eV, where its cross-section for each volume is 8.5 μm² per μm³ and ε is −0.60 + 14i for the polarisation that absorbs most. By 5 eV that cross-section has risen further, to 31. The sphere's plasmon needs ε₁ near −3.5 and a small ε₂.", "From 3.11 eV to 3.22 eV, ε₁ is negative for one polarisation and positive for another. But to count as hyperbolic it has to be larger in size than ε₂ in both, and no such range is 0.05 eV wide. Within that stretch it comes nearest at 3.15 eV, where ε is 1.0 + 30i across c and −1.2 + 31i along c."]}, "run_times": {"this_property": ["r²SCAN single point with independent-particle optics (6 atoms, 588 k-points, 147-point k-mesh for the optics, 104 bands, k·p interpolation between the k-points): 57 s on 4 vCPUs (Intel Xeon)."]}}